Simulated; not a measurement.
{"formula": "CdI2", "space_group": "P-3m1", "property": "one free layer's structure and bands, and the energy to peel it off the crystal", "method": {"name": "r²SCAN+rVV10, with HSE06 for the gap that is marked so", "program": "dft", "known_error": "In our tests its exfoliation energies lay within the wide scatter of measurements for three crystals and 35% under the one measurement for a fourth, the gaps of 11 monolayers were on average a fifth narrower than tunnelling spectra give on a substrate (which itself narrows them), and the ionisation energies of three dichalcogenides were within 0.15 eV of the usual values on a substrate, so that with the narrow gaps their affinities came out 0.4 to 0.6 eV too large, while wide-gap BN's ionisation energy was 1.5 eV too small. Those tests were all without HSE06."}, "notes": ["The layer's other figures leave out spin–orbit coupling.", "The shortest contact between the crystal's layers is I–I.", "The layer was relaxed with about 14 Å of vacuum between its images, keeping its symmetry, and wasn't tested for distortions or unstable vibrations. Its cell is converged to about 0.3% by its stress, with any steps made between relaxations in fixed cells.", "The space group and the ground state are the bulk crystal's, as are the sizes of the errors in the later notes, though their warnings about the method hold for the layer too.", "The remaining notes are on the crystal's structure and ground state.", "The gap of a halide in r²SCAN+rVV10 is typically 25 to 35% too narrow, by our tests.", "With spin–orbit coupling a gap in r²SCAN+rVV10 is usually too narrow, so it needn't be nearer the real one than the gap without."], "caution": "Some of these results are doubtful; see the notes after them.", "structure": {"free_layer": {"layer_group_in_its_standard_setting": "p-3m1", "cell": {"a": 4.246, "b": 4.246, "gamma": 120.0}, "columns": ["element", "x", "y", "height_Å"], "atoms": [["Cd", 0.0, 0.0, 0.0], ["I", 0.6667, 0.3333, -1.722], ["I", 0.3333, 0.6667, 1.722]], "relaxed_in": "r²SCAN+rVV10"}, "bulk_crystal": {"cell": {"a": 4.246, "c": 27.575}, "sites": [["Cd", "1a", 0, 0, 0], ["Cd", "1b", 0, 0, 0.5], ["Cd", "2d", "1/3", "2/3", 0.25], ["I", "2c", 0, 0, 0.1876], ["I", "2d", "1/3", "2/3", 0.4376], ["I", "2d", "1/3", "2/3", 0.6877], ["I", "2d", "1/3", "2/3", 0.9376]], "relaxed_in": "r²SCAN+rVV10", "starting_structure": "a calculated one from the Materials Project"}}, "values": {"exfoliation_energy_meV_per_Å2": 12.6, "exfoliation_energy_meV_per_atom": 66, "layer_band_gap_eV": 2.91, "layer_gap_is_direct": false, "layer_least_direct_gap_eV": 3.13, "layer_valence_top_at": "a point 0.2 of the way from Γ to M", "layer_conduction_bottom_at": "M", "layer_band_gap_hse06_eV": 3.44, "layer_band_gap_with_spin_orbit_eV": 2.59, "layer_ionisation_energy_eV": 6.64, "layer_electron_affinity_eV": 3.73, "layer_magnetic_order": "none", "layer_thickness_between_outermost_nuclei_Å": 3.44, "layer_strain_when_freed_percent": 0.0, "layer_spacing_in_the_crystal_Å": 6.89, "shortest_contact_between_layers_Å": 4.24}, "ground_state": {"method": "r²SCAN+rVV10", "program": "dft", "energy_above_hull_meV_per_atom": 0, "magnetic_order": "none"}, "notes_on_the_results": {"notes": ["Where the edges lie is less sure than the gap, since other valleys may come close.", "In HSE06, by the DFT code, at the same positions and without spin–orbit coupling, the layer's gap is 3.44 eV, indirect by 0.23 eV. The crystal's gap in HSE06 is 3.19 eV.", "In the DFT code's r²SCAN+rVV10, the layer's gap is 2.59 eV with spin–orbit coupling and 2.91 eV without."]}, "run_times": {"this_property": ["r²SCAN+rVV10 single point, 7 runs (36 k-points): from 5 s (3 atoms, cell with vacuum) to 28 s (12 atoms) on 4 vCPUs, summing to 68 s.", "r²SCAN+rVV10 relaxation in a fixed cell, 3 runs (3 atoms, 36 k-points, cell with vacuum): from 7 s (2 steps) to 8 s (3 steps) on 4 vCPUs, summing to 23 s.", "r²SCAN+rVV10 single point with band energies, 6 runs (3 atoms, 36 k-points, cell with vacuum): from 5 s (bands at 12 k-points) to 11 s (bands at 43 k-points) on 4 vCPUs, summing to 49 s.", "HSE06 single point with band energies, 2 runs: 11 s (3 atoms, 36 k-points, bands at 3 k-points, cell with vacuum) and 48 s (12 atoms, 27 k-points, bands at 2 k-points) on 16 vCPUs.", "r²SCAN+rVV10+SOC single point with band energies (3 atoms, 36 k-points, bands at 10 k-points, cell with vacuum): 11 s on 4 vCPUs (Intel Xeon).", "r²SCAN+rVV10+SOC single point with band energies (3 atoms, 36 k-points, with a search for the band edges over many further k-points, cell with vacuum): 9 s on 16 vCPUs (AMD EPYC).", "Together these used 28 vCPU-minutes."]}}